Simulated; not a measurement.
{"formula": "TmNiGe3", "space_group": "Cmmm", "property": "phonon-limited electrical resistivity", "method": {"name": "Harmonic phonons and their coupling to the electrons by linear response in r²SCAN, without spin–orbit coupling, and then the Boltzmann equation, whose result our own script scales to the converged plasma energy", "program": "our DFT code", "known_error": "In our tests it gave 0.35 to 1.6 times the measured resistivities of 37 compounds, and typically 0.85 times, but no crystal in those tests has 4f moments."}, "notes": ["The mesh of phonons stands for a supercell 12 Å wide. The electrons' smearing of 0.4 eV, with which the phonons were calculated, can hide a weak charge-density wave. For the sums over the Fermi surface, the phonons and their coupling were interpolated onto a much denser mesh.", "The resistivity that is given without an axis is the inverse of the conductivity's mean over directions, the mean free path is a mean too, and the plasma energy a root mean square.", "The 4f moments of Tm, which would scatter the carriers too, are left out.", "In our tests on 20 superconductors, λ in r²SCAN was typically 1.5 times the value inferred from experiment.", "The remaining notes are on the crystal's structure and ground state.", "Tm is calculated as trivalent, with its 4f electrons held in the core, so their moment and levels are left out. Its PAW file is pslibrary's, regenerated with an added f projector that was set by agreement with VASP."], "caution": "Some of these results are doubtful; see the notes after them.", "values": {"resistivity_300K_microohm_cm": 30, "resistivity_by_axis_300K_microohm_cm": {"a": 20, "b": 93, "c": 25}, "resistivity_rise_300K_percent_per_K": 0.35, "resistivity_77K_microohm_cm": 5.7, "resistivity_of_8nm_wire_along_best_of_three_axes_300K_microohm_cm": 36, "current_weighted_mean_free_path_300K_nm": 7.6, "drude_lifetime_300K_fs": 8.9, "electronic_thermal_conductivity_by_wiedemann_franz_300K_W_per_m_K": 24, "plasma_energy_eV": 4.3, "plasma_energy_by_axis_eV": {"a": 5.1, "b": 2.6, "c": 4.8}, "root_mean_square_fermi_speed_1e6_m_per_s": 0.72, "states_of_both_spins_at_fermi_level_per_eV_per_atom": 0.24, "electron_phonon_coupling_lambda": 0.51, "transport_electron_phonon_coupling": 0.49, "phonon_energy_below_which_half_of_the_transport_coupling_lies_meV": 12, "phonon_energy_below_which_half_of_the_resistivity_at_77K_lies_meV": 11}, "structure": {"cell": {"a": 4.047, "b": 21.379, "c": 4.031}, "sites": [["Tm", "4i", 0, 0.1683, 0], ["Ni", "4j", 0, 0.3889, 0.5], ["Ge", "4i", 0, 0.4426, 0], ["Ge", "4j", 0, 0.0577, 0.5], ["Ge", "4j", 0, 0.2832, 0.5]], "relaxed_in": "r²SCAN", "starting_structure": "a calculated one from the Materials Project"}, "ground_state": {"method": "r²SCAN", "program": "our DFT code", "energy_above_hull_meV_per_atom": 0, "magnetic_order_without_4f_moments": "none"}, "notes_on_the_results": {"notes": ["In μΩ cm, the resistivity is 1207 times the transport coupling, λ_tr, over the square of the plasma energy in eV, times 0.97 for how fully 300 K excites the phonons, and times 0.96 for the rest: the current favours the states that scatter least, and the bands change within kT of the Fermi level. The rise with temperature and the value at 77 K are by Ziman's formula, which at 77 K lay 10 to 80% above the full Boltzmann equation in our tests.", "The wire is a square one along a, the best of three directions at right angles, whose walls scatter every electron diffusely. Wires in other directions may differ: in our two tests on cubic metals, they gave up to 7% more in NiAl, and about twice as much in ReO₃.", "The mean free path isn't scaled to the converged plasma energy, and its convergence with the mesh for the Fermi surface wasn't checked. With an eighth of the points on the mesh for the Fermi surface, the resistivity comes out 3% lower, and changes by up to 4% along single directions, and the wire's differs by 3%. The full mesh's density of states is within 3% of the converged one. The phonons' own mesh wasn't refined. The phonons were calculated directly at none of the wavevectors that would double the primitive cell, so an instability there could be missed."]}, "run_times": {"this_property": ["Our DFT code, r²SCAN single point, 2 runs (10 atoms): 11 s (60 k-points) and 42 s (528 k-points) on 4 vCPUs (Intel Xeon).", "Our DFT code, r²SCAN relaxation (10 atoms, 243 k-points, 3 steps): 15 s on 16 vCPUs (Intel Xeon).", "Our DFT code, r²SCAN DFPT electron–phonon coupling with its ground state, Boltzmann resistivity and Eliashberg equations (10 atoms, 243 k-points, 9-point q-mesh, 4,608-point fine k- and q-mesh): 33 min on 60 vCPUs (Intel Xeon).", "Together these used 33 vCPU-hours."]}}